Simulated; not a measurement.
{"reaction": "BiH2(NH2) → BiH2 + NH2", "what": "Loss of NH2 from amidodihydridobismuth as a radical, in the gas", "ligands": {"NH2": "amido"}, "about": "Each species is calculated as one uncharged molecule in vacuum, in its lowest form found, whatever its form in a real solid, liquid or vapour. Molecules are chosen to fill series, and some have never been made.", "series": ["Loss of NH2 from MH2(NH2) as a radical, in the gas", "Loss of X from BiH2X as a radical, in the gas", "Loss of NH2 from Bi(NH2)Z2 as a radical, in the gas"], "method": {"program": "The DFT code, in Gaussian basis sets, with all electrons and scalar relativity (X2C).", "structures": "Shapes, conformers and spins were searched with the learned potential OrbMol-v2. The lowest few of each spin were then relaxed in PBE0-D3(BJ), which also gave the harmonic vibrations. That used x2c-TZVPPall on C and H, and the energies' basis on other atoms.", "energies": "Single points on those structures, each with a search for lower electronic states, in x2c-TZVPPall (quadruple zeta from K on) with added diffuse functions, and with no counterpoise correction. Open shells are unrestricted, and so is a singlet where that lowers it. Each species has the spin that is lowest in ωB97M-V, which is the main method. ωB97M(2) is a double hybrid.", "CCSD(T)": "On restricted Hartree–Fock orbitals, in x2c-TZVPPall, plus MP2's change on going to x2c-QZVPPall with added diffuse functions. Hf to Hg instead have cc-pwCVTZ-PP and cc-pwCVQZ-PP, with core potentials. The valence is correlated, with any shells just under it, and the rest is frozen. It isn't extrapolated to a complete basis.", "thermal_terms": "An ideal gas at 1 bar, of rigid rotors with PBE0-D3(BJ)'s unscaled harmonic vibrations. The entropy of modes under about 100 cm⁻¹ is damped by Grimme's formula. Only one conformer counts, so entropies and free energies of floppy molecules are rough. All the methods share these terms, and the spin–orbit shift.", "charges_and_bond_orders": "Intrinsic charges and spin populations come from the DFT code's own form of intrinsic atomic orbitals, and bond orders are Wiberg–Mayer indices in similar orbitals.", "spin_orbit_coupling": "Its shift is that of self-consistent two-component PBE0, in a triple-zeta basis with spin–orbit core potentials on heavy atoms. A light degenerate radical has its first-order lowering instead, and a free F, Cl or Br atom has its hydride's shift plus that lowering (an atom's from the DFT code's built-in PBE atom)."}, "check_against_measurements": "This reaction counts as unchecked, as the check had too few cases like it. On 36 measured main-group bond enthalpies (nearly all to H, halogens or alkyls, and none of them to Ga or In), ωB97M-V is off by a mean of 10 kJ/mol (3.1%), and passes the marks that were set beforehand.", "check_of_the_search": "Of 139 random reactions that were searched again, with 2.5 times the effort and other random starts, 0 of 263 species and 2 of 32 saddles came out over 4 kJ/mol lower. The largest fall in a barrier was 41 kJ/mol (13%). The reaction enthalpies moved by a mean of 0.1 kJ/mol (0.04%). That leaves out 1 whose repeat hadn't ended.", "products_less_reactants": {"enthalpy_at_298_K_kJ_per_mol": {"ωB97M-V": 212.5, "PBE0-D3(BJ)": 210.0, "r²SCAN-D4": 201.3, "ωB97M(2)": 219.2, "CCSD(T)": 213.0}, "agreement": "The 5 values agree on its sign. They span 18 kJ/mol, or 8% of ωB97M-V's.", "its_parts_kJ_per_mol": {"ωB97M-V electronic energy": 237.7, "spin–orbit shift": -9.8, "PBE0-D3(BJ) zero-point energy": -22.0, "heating to 298 K": 6.5}, "PBE0-D3(BJ)_entropy_at_298_K_J_per_mol_K": 142, "ωB97M-V_Gibbs_energy_at_1_bar_kJ_per_mol": {"298 K": 170, "500 K": 141, "700 K": 113}, "D3(BJ)_dispersion's_part_of_PBE0's_value_kJ_per_mol": 4.7}, "the_broken_bond_in_PBE0-D3(BJ)": {"ligand": "NH2", "distances_Å": {"Bi–N": 2.148}, "bond_order": 0.91, "relaxed_force_constant_N_per_m": 210, "ligand's_intrinsic_charge_e": -0.35, "ligand's_Bader_charge_e": -0.46, "electronic_energy_to_part_the_unrelaxed_fragments_kJ_per_mol": 236, "their_relaxation_afterwards_kJ_per_mol": {"the rest": 0, "the ligand": -1}}, "ceilings_on_the_rate": {"method": "A rough ceiling, as no path was searched: the equilibrium constant, times the rate at which the two products would rejoin if every collision of hard spheres 5 Å across did so, and at most kT/h. A barrier to rejoining, a change of spin or the need to line up makes the real rate lower, perhaps by powers of ten. It's the forward rate alone, in the high-pressure limit, so a small molecule at a reactor's pressure can be far slower, and a surface far faster. The rates aren't checked against measurements, and an error of 10 kJ/mol changes one 8-fold at 300 °C. The methods share their entropies, whose error can be tenfold too, and isn't in the spread.", "200 °C": {"log10_of_the_rate_per_s": {"ωB97M-V": -6.0, "PBE0-D3(BJ)": -5.7, "r²SCAN-D4": -4.8, "ωB97M(2)": -6.7, "CCSD(T)": -6.1}, "spread_across_methods_in_powers_of_ten": 2.0, "in_ωB97M-V": {"set_by": "the products' parting", "ΔH_kJ_per_mol": 212, "log10_of_the_prefactor_of_exp(−ΔH/RT)_per_s": 17.4}}, "300 °C": {"log10_of_the_rate_per_s": {"ωB97M-V": -2.0, "PBE0-D3(BJ)": -1.7, "r²SCAN-D4": -0.9, "ωB97M(2)": -2.6, "CCSD(T)": -2.0}, "spread_across_methods_in_powers_of_ten": 1.6, "in_ωB97M-V": {"set_by": "the products' parting", "ΔH_kJ_per_mol": 212, "log10_of_the_prefactor_of_exp(−ΔH/RT)_per_s": 17.3}}, "400 °C": {"log10_of_the_rate_per_s": {"ωB97M-V": 0.9, "PBE0-D3(BJ)": 1.1, "r²SCAN-D4": 1.7, "ωB97M(2)": 0.4, "CCSD(T)": 0.8}, "spread_across_methods_in_powers_of_ten": 1.4, "in_ωB97M-V": {"set_by": "the products' parting", "ΔH_kJ_per_mol": 211, "log10_of_the_prefactor_of_exp(−ΔH/RT)_per_s": 17.2}}}, "species": [{"species": "BiH2(NH2)", "name": "amidodihydridobismuth", "formula": "H4BiN", "spin": "singlet", "starts_relaxed": {"by the learned potential": 24, "by DFT, until clearly higher": 3}, "in_PBE0-D3(BJ)": {"bonds_to_the_centre": [{"ligand": "H", "count": 1, "distances_Å": {"Bi–H": 1.787}, "bond_order": 0.97, "relaxed_force_constant_N_per_m": 197, "ligand's_intrinsic_charge_e": -0.11}, {"ligand": "H", "count": 1, "distances_Å": {"Bi–H": 1.804}, "bond_order": 0.94, "relaxed_force_constant_N_per_m": 182, "ligand's_intrinsic_charge_e": -0.14}, {"ligand": "NH2", "count": 1, "distances_Å": {"Bi–N": 2.148}, "bond_order": 0.91, "relaxed_force_constant_N_per_m": 210, "ligand's_intrinsic_charge_e": -0.35}], "angles_degrees": {"H–Bi–H": [89], "H–Bi–N": [92, 98]}, "centre's_charge_e": {"intrinsic": 0.6, "Bader": 1.07}, "dipole_moment_D": 1.32, "highest_filled_level_eV": -7.25, "orbital_gap_eV": 6.3, "zero_point_energy_kJ_per_mol": 98.9, "entropy_at_298_K_J_per_mol_K": 295, "strongest_harmonic_infrared_bands_[cm⁻¹,km/mol]": [[186, 30], [500, 97], [728, 45], [1768, 304], [1828, 249]], "atoms_Å": "Bi 0.000 0.000 0.000; H 1.362 1.021 0.545; H -0.683 1.414 -0.887; N 1.174 -0.823 -1.600; H 0.578 -1.409 -2.175; H 1.516 -0.087 -2.206"}}, {"species": "BiH2", "name": "bismuth dihydride", "formula": "H2Bi", "spin": "doublet", "⟨S²⟩_in_ωB97M-V": 0.753, "starts_relaxed": {"by the learned potential": 8, "by DFT, until clearly higher": 3}, "in_PBE0-D3(BJ)": {"bonds_to_the_centre": [{"ligand": "H", "count": 2, "distances_Å": {"Bi–H": 1.788}, "bond_order": 0.99, "relaxed_force_constant_N_per_m": 197, "ligand's_intrinsic_charge_e": -0.09}], "angles_degrees": {"H–Bi–H": [90]}, "centre's_charge_e": {"intrinsic": 0.19, "Bader": 0.57}, "centre's_intrinsic_spin_population": 1.06, "dipole_moment_D": 0.89, "highest_filled_level_eV": -6.08, "orbital_gap_eV": 3.09, "zero_point_energy_kJ_per_mol": 26.5, "entropy_at_298_K_J_per_mol_K": 243, "strongest_harmonic_infrared_bands_[cm⁻¹,km/mol]": [[773, 23], [1827, 461]], "atoms_Å": "Bi 0.000 0.000 0.000; H -1.733 -0.134 -0.418; H 0.311 -1.560 -0.816"}}, {"species": "NH2", "name": "aminyl radical", "formula": "H2N", "smiles": "[NH2]", "spin": "doublet", "⟨S²⟩_in_ωB97M-V": 0.753}], "run_times": ["search over shapes, conformers and spins, with the learned potential OrbMol-v2, 3 runs (3 to 6 atoms): 12 to 25 s each on 4 vCPUs (AMD EPYC).", "PBE0-D3(BJ) relaxations and vibrations, in the DFT code, 3 runs (3 to 6 atoms): 11 to 226 s each on 4 vCPUs (AMD EPYC).", "single points in four functionals, with PBE0's charges and bond orders, in the DFT code, 3 runs (3 to 6 atoms): 13 to 54 s each on 4 vCPUs (AMD EPYC).", "PBE0 single points without and with spin–orbit coupling, in the DFT code, 3 runs (3 to 6 atoms): 5 to 7 s each on 4 vCPUs (AMD EPYC).", "CCSD(T) in a triple-zeta basis, and MP2 in a quadruple-zeta one, in the DFT code (6 atoms): 17 s on 8 vCPUs (AMD EPYC).", "CCSD(T) in a triple-zeta basis, and MP2 in a quadruple-zeta one, in the DFT code, 2 runs (3 atoms): 6 to 8 s each on 4 vCPUs (AMD EPYC).", "PBE0-D3(BJ) single points of the two unrelaxed fragments, in the DFT code (3 atoms): 9 s on 4 vCPUs (AMD EPYC)."]}